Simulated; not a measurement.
{"reaction": "SiF4(NHMe2) → SiF4 + HNMe2", "what": "Loss of NHMe2 from (dimethylamine)tetrafluorosilicon as a neutral molecule, in the gas", "ligands": {"NHMe2": "dimethylamine"}, "about": "Each species is calculated as one uncharged molecule in vacuum, in its lowest form found, whatever its form in a real solid, liquid or vapour. Molecules are chosen to fill series, and some have never been made.", "series": ["Loss of NHMe2 from MF4(NHMe2) as a neutral molecule, in the gas", "Loss of L from SiF4L as a neutral molecule, in the gas"], "method": {"program": "The DFT code, in Gaussian basis sets, with all electrons and scalar relativity (X2C).", "structures": "Shapes, conformers and spins were searched with the learned potential OrbMol-v2. The lowest few of each spin were then relaxed in PBE0-D3(BJ), which also gave the harmonic vibrations. That used x2c-TZVPPall on C and H, and the energies' basis on other atoms.", "energies": "Single points on those structures, each with a search for lower electronic states, in x2c-TZVPPall (quadruple zeta from K on) with added diffuse functions, and with no counterpoise correction. Open shells are unrestricted, and so is a singlet where that lowers it. Each species has the spin that is lowest in ωB97M-V, which is the main method. ωB97M(2) is a double hybrid.", "CCSD(T)": "On restricted Hartree–Fock orbitals, in x2c-TZVPPall, plus MP2's change on going to x2c-QZVPPall with added diffuse functions. Hf to Hg instead have cc-pwCVTZ-PP and cc-pwCVQZ-PP, with core potentials. The valence is correlated, with any shells just under it, and the rest is frozen. It isn't extrapolated to a complete basis.", "thermal_terms": "An ideal gas at 1 bar, of rigid rotors with PBE0-D3(BJ)'s unscaled harmonic vibrations. The entropy of modes under about 100 cm⁻¹ is damped by Grimme's formula. Only one conformer counts, so entropies and free energies of floppy molecules are rough. All the methods share these terms, and the spin–orbit shift.", "charges_and_bond_orders": "Intrinsic charges and spin populations come from the DFT code's own form of intrinsic atomic orbitals, and bond orders are Wiberg–Mayer indices in similar orbitals.", "spin_orbit_coupling": "Only degenerate radicals' first-order lowering is counted, from their PBE0 orbitals, or for a free atom from the DFT code's built-in PBE atom."}, "check_against_measurements": "This reaction counts as unchecked, as the check had too few cases like it. On 25 measured binding enthalpies of neutral ligands (mostly CO on transition metals, and amines and ethers on group 13), ωB97M-V is off by a mean of 13 kJ/mol (12%), and misses the marks that were set beforehand.", "check_of_the_search": "Of 139 random reactions that were searched again, with 2.5 times the effort and other random starts, 0 of 263 species and 2 of 32 saddles came out over 4 kJ/mol lower. The largest fall in a barrier was 41 kJ/mol (13%). The reaction enthalpies moved by a mean of 0.1 kJ/mol (0.04%). That leaves out 1 whose repeat hadn't ended.", "products_less_reactants": {"enthalpy_at_298_K_kJ_per_mol": {"ωB97M-V": 56.0, "PBE0-D3(BJ)": 53.1, "r²SCAN-D4": 56.9, "ωB97M(2)": 53.3, "CCSD(T)": 50.2}, "agreement": "The 5 values agree on its sign. They span 7 kJ/mol, or 12% of ωB97M-V's.", "its_parts_kJ_per_mol": {"ωB97M-V electronic energy": 65.6, "spin–orbit shift": 0.0, "PBE0-D3(BJ) zero-point energy": -11.3, "heating to 298 K": 1.7}, "PBE0-D3(BJ)_entropy_at_298_K_J_per_mol_K": 161, "ωB97M-V_Gibbs_energy_at_1_bar_kJ_per_mol": {"298 K": 8, "500 K": -25, "700 K": -58}, "D3(BJ)_dispersion's_part_of_PBE0's_value_kJ_per_mol": 13.2}, "the_broken_bond_in_PBE0-D3(BJ)": {"ligand": "NHMe2", "distances_Å": {"Si–N": 2.066}, "bond_order": 0.39, "relaxed_force_constant_N_per_m": 77, "ligand's_intrinsic_charge_e": 0.26, "ligand's_Bader_charge_e": 0.1, "electronic_energy_to_part_the_unrelaxed_fragments_kJ_per_mol": 170, "their_relaxation_afterwards_kJ_per_mol": {"the rest": -103, "the ligand": -4}}, "ceilings_on_the_rate": {"method": "A rough ceiling, as no path was searched: the equilibrium constant, times the rate at which the two products would rejoin if every collision of hard spheres 5 Å across did so, and at most kT/h. A barrier to rejoining, a change of spin or the need to line up makes the real rate lower, perhaps by powers of ten. It's the forward rate alone, in the high-pressure limit, so a small molecule at a reactor's pressure can be far slower, and a surface far faster. The rates aren't checked against measurements, and an error of 10 kJ/mol changes one 8-fold at 300 °C. The methods share their entropies, whose error can be tenfold too, and isn't in the spread.", "200 °C": {"log10_of_the_rate_per_s": {"ωB97M-V": 12.1, "PBE0-D3(BJ)": 12.5, "r²SCAN-D4": 12.0, "ωB97M(2)": 12.4, "CCSD(T)": 12.8}, "spread_across_methods_in_powers_of_ten": 0.7, "in_ωB97M-V": {"set_by": "the products' parting", "ΔH_kJ_per_mol": 54, "log10_of_the_prefactor_of_exp(−ΔH/RT)_per_s": 18.1}}, "300 °C": "In every method it's at the cap that kT/h sets, 10^13.1 per s, so the energies don't limit it.", "400 °C": "In every method it's at the cap that kT/h sets, 10^13.1 per s, so the energies don't limit it."}, "species": [{"species": "SiF4(NHMe2)", "name": "(dimethylamine)tetrafluorosilicon", "formula": "C2H7F4NSi", "spin": "singlet", "starts_relaxed": {"by the learned potential": 40, "by DFT, until clearly higher": 1}, "in_PBE0-D3(BJ)": {"bonds_to_the_centre": [{"ligand": "F", "count": 4, "distances_Å": {"Si–F": 1.601}, "bond_order": 0.63, "relaxed_force_constant_N_per_m": 471, "ligand's_intrinsic_charge_e": -0.57}, {"ligand": "NHMe2", "count": 1, "distances_Å": {"Si–N": 2.066}, "bond_order": 0.39, "relaxed_force_constant_N_per_m": 77, "ligand's_intrinsic_charge_e": 0.26}], "angles_degrees": {"F–Si–F": [96, 117, 120], "F–Si–N": [84, 180]}, "centre's_charge_e": {"intrinsic": 2.02, "Bader": 3.33}, "dipole_moment_D": 6.26, "highest_filled_level_eV": -9.37, "orbital_gap_eV": 8.81, "zero_point_energy_kJ_per_mol": 287.4, "entropy_at_298_K_J_per_mol_K": 394, "strongest_harmonic_infrared_bands_[cm⁻¹,km/mol]": [[415, 164], [853, 362], [937, 358], [1071, 52], [3061, 57]], "atoms_Å": "Si 0.000 0.000 0.000; F -1.206 0.579 0.879; F 1.065 -0.995 0.663; F 0.925 1.309 0.084; F -0.192 0.021 -1.590; C -1.535 -2.239 1.211; N -1.187 -1.688 -0.106; C -0.635 -2.734 -0.979; H -2.212 -3.090 1.107; H -0.622 -2.568 1.702; H -2.006 -1.468 1.815; H -2.039 -1.339 -0.535; H 0.306 -3.078 -0.555; H -0.451 -2.323 -1.968; H -1.324 -3.578 -1.053"}}, {"species": "SiF4", "name": "silicon tetrafluoride", "formula": "F4Si", "spin": "singlet", "starts_relaxed": {"by the learned potential": 16, "by DFT, until clearly higher": 3}, "in_PBE0-D3(BJ)": {"bonds_to_the_centre": [{"ligand": "F", "count": 4, "distances_Å": {"Si–F": 1.561}, "bond_order": 0.7, "relaxed_force_constant_N_per_m": 631, "ligand's_intrinsic_charge_e": -0.54}], "angles_degrees": {"F–Si–F": [109]}, "centre's_charge_e": {"intrinsic": 2.17, "Bader": 3.35}, "dipole_moment_D": 0.0, "highest_filled_level_eV": -12.8, "orbital_gap_eV": 12.28, "zero_point_energy_kJ_per_mol": 33.0, "entropy_at_298_K_J_per_mol_K": 284, "strongest_harmonic_infrared_bands_[cm⁻¹,km/mol]": [[379, 132], [1026, 688]], "atoms_Å": "Si 0.000 0.000 0.000; F -0.203 -1.107 -1.082; F -1.383 0.619 0.378; F 0.654 -0.628 1.271; F 0.932 1.117 -0.567"}}, {"species": "HNMe2", "name": "dimethylamine", "formula": "C2H7N", "smiles": "CNC", "spin": "singlet"}], "run_times": ["search over shapes, conformers and spins, with the learned potential OrbMol-v2, 3 runs (5 to 15 atoms): 16 to 61 s each on 4 vCPUs (AMD EPYC).", "PBE0-D3(BJ) relaxations and vibrations, in the DFT code (15 atoms): 90 s on 8 vCPUs (AMD EPYC).", "single points in four functionals, with PBE0's charges and bond orders, in the DFT code (15 atoms): 70 s on 8 vCPUs (AMD EPYC).", "PBE0-D3(BJ) relaxations and vibrations, in the DFT code, 2 runs (5 to 10 atoms): 17 to 29 s each on 4 vCPUs (AMD EPYC).", "single points in four functionals, with PBE0's charges and bond orders, in the DFT code, 2 runs (5 to 10 atoms): 13 to 28 s each on 4 vCPUs (AMD EPYC).", "CCSD(T) in a triple-zeta basis, and MP2 in a quadruple-zeta one, in the DFT code (15 atoms): 227 s on 16 vCPUs (AMD EPYC).", "CCSD(T) in a triple-zeta basis, and MP2 in a quadruple-zeta one, in the DFT code, 2 runs (5 to 10 atoms): 8 to 11 s each on 8 vCPUs (AMD EPYC).", "PBE0-D3(BJ) single points of the two unrelaxed fragments, in the DFT code (5 atoms): 6 s on 4 vCPUs (AMD EPYC)."]}